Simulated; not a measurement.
{"formula": "(PCl4)(ICl2)", "space_group": "P-42_1m", "property": "relaxed structure and formation energy", "method": {"name": "r²SCAN+rVV10", "program": "dft", "known_error": "On crystals of molecules or chains in our tests, it missed measured formation enthalpies by 0.07 eV per atom and volumes by 3% on average. Its competing phases and elements may have used any of our builds. Put on one zero, their energies agreed within 0.13 meV per atom in nine of ten, but about one magnetic run in fifty ended in another state."}, "notes": ["A learned potential took the relaxation's first steps, and DFT finished it. No distortion of lower symmetry was looked for, except any that an order of spins or orbitals brings, so the crystal may be unstable against one.", "The values with spin–orbit coupling rest on a further run, with no atom moved. All the others leave it out.", "The hull is built from a list of measured and predicted phases of these elements, in the same method. Most of those were relaxed by a learned potential and then loosely by DFT, which in a few left the potential's cell as it was.", "The cohesive energy is relative to free atoms, and not to free molecules.", "A label such as Cl1 counts that element's sites, in the structure's order.", "Our list of phases has no other structure of this formula, so none was compared.", "In a crystal of molecules, the gap in r²SCAN+rVV10 was typically 35 to 45% narrower than by G₀W₀ in our tests.", "With spin–orbit coupling a gap in r²SCAN+rVV10 is usually too narrow, so it needn't be nearer the real one than the gap without."], "structure": {"cell": {"a": 9.27, "c": 5.591}, "sites": [["P", "2a", 0, 0, 0], ["I", "2c", 0, 0.5, 0.3345], ["Cl", "4e", 0.1957, 0.6957, 0.3369], ["Cl", "8f", 0.0859, 0.8551, 0.7894]], "relaxed_in": "r²SCAN+rVV10", "before_relaxation": {"source": "a calculated one from the Materials Project", "space_group": "P-42_1m", "cell": {"a": 9.551, "c": 5.681}, "sites": [["P", "2a", 0, 0, 0], ["I", "2c", 0, 0.5, 0.3503], ["Cl", "4e", 0.1902, 0.6902, 0.3525], ["Cl", "8f", 0.0838, 0.8592, 0.7957]]}}, "values": {"formation_energy_eV_per_atom": -0.71, "energy_above_hull_meV_per_atom": 0, "cohesive_energy_eV_per_atom": 2.32, "band_gap_eV": 2.43, "gap_is_direct": false, "least_direct_gap_eV": 2.52, "density_g_per_cm3": 2.56, "volume_Å3_per_atom": 30.03, "magnetic_order": "none", "formation_energy_with_spin_orbit_eV_per_atom": -0.711, "band_gap_with_spin_orbit_eV": 2.22, "least_direct_gap_with_spin_orbit_eV": 2.32, "dimensions_of_bonding": 0, "is_polar": false, "nearest_neighbours_Å": {"P–Cl": 1.96, "I–Cl": 2.57}, "neighbours": {"P": "4 Cl at 1.96 Å", "I": "2 Cl at 2.57 Å (179° apart)", "Cl1": "1 I at 2.57 Å", "Cl2": "1 P at 1.96 Å"}, "lowest_mixture_of_other_formulas": [{"formula": "PCl5", "space_group": "C2/m", "share_of_atoms": 0.5, "formation_energy_eV_per_atom": -0.825, "structure_is_from": "the Materials Project"}, {"formula": "(PCl4)(ICl4)", "space_group": "Imma", "share_of_atoms": 0.417, "formation_energy_eV_per_atom": -0.668, "structure_is_from": "the Materials Project"}, {"formula": "I2", "share_of_atoms": 0.083}], "energy_above_that_mixture_meV_per_atom": -19}, "measured": ["Measured: density 2.53 g/cm³ (tetragonal, single crystal, X-ray density from lattice constants, X-ray diffraction)."], "notes_on_the_results": {"notes": ["The strongest bonds, judged by their lengths, form separate PCl₄ and ICl₂ groups, and the shortest contact between those is Cl–Cl at 3.10 Å.", "The formation energy is relative to black P (measured enthalpies usually start from red P or else from white P, which lies higher), solid I₂ and Cl₂ molecules.", "The PCl₅ in the mixture lies 8 meV per atom below a measured form, which is in space group P4/n (COD 1538496).", "No moments survive from a start with parallel spins.", "The band gap is indirect, from a point near k = (0.33, 0.33, 0) to Z. The least direct gap lies at a point near k = (0.08, 0.08, 0.5). Here k is in the reciprocal axes of the conventional cell."]}, "run_times": {"relaxation_and_ground_state": ["r²SCAN+rVV10 single point, 2 runs (16 atoms, 16 k-points): 13 s and 21 s (spin-polarised) on 4 vCPUs (AMD EPYC).", "r²SCAN+rVV10 relaxation (16 atoms, 16 k-points, 7 steps): 28 s on 4 vCPUs (AMD EPYC).", "r²SCAN+rVV10 relaxation (16 atoms, 80 k-points, 2 steps): 12 s on 16 vCPUs (AMD EPYC).", "r²SCAN+rVV10 single point with band energies, 2 runs (16 atoms, 24 k-points, bands at 25 k-points): 8 to 12 s each on 16 vCPUs (AMD EPYC).", "r²SCAN+rVV10 single point with band energies (16 atoms, 24 k-points, bands at 9 k-points): 21 s on 4 vCPUs (AMD EPYC).", "r²SCAN+rVV10+SOC single point with band energies, 2 runs (16 atoms, 16 k-points): 17 s (bands at 11 k-points) and 17 s (with a search for the band edges over many further k-points) on 16 vCPUs (AMD EPYC).", "Together these used 23 vCPU-minutes."]}}